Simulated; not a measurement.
{"material": "amorphous Al₅₆Hf₄₄ oxide", "nominal_atomic_percent": {"Al": 20.59, "Hf": 16.18, "O": 63.24}, "how_its_cells_were_made": "The learned potential PET-MAD-S 1.6 cooled 6 melts of about 99 atoms (starting temperature 3900 to 4400 K) at 86 to 97 K/ps, with its pressure corrected to DFT's, to 45% of their starting temperature, and then to 300 K in a few ps. VASP, in r²SCAN+rVV10 without spin, then relaxed each glass's atoms and volume at 0 K. Springs kept the hot anions from pairing. So fast a quench leaves more disorder than a real glass has, and the composition may really crystallise or unmix.", "cell": "Number 4 of 6. One cell's values scatter about the glass's.", "atoms_in_the_cell": {"Al": 22, "Hf": 16, "O": 65}, "structure": {"method": "A learned potential's quench, last relaxed in r²SCAN+rVV10 by our DFT code.", "cubic_cell_side_angstrom": 10.457, "positions_angstrom": {"Al": [[9.59, 5.47, 1.95], [5.48, 8.83, 6.83], [2.8, 10.16, 5.49], [6.9, 0.64, 1.92], [9.51, 7.43, 4.12], [10.12, 8.48, 1.32], [2.22, 7.29, 2.85], [4.58, 5.92, 2.37], [6.34, 1.99, 5.42], [5.01, 2.87, 0.77], [7.6, 1.71, 9.48], [1.21, 3.02, 2.51], [6.65, 4.05, 7.68], [5.0, 9.04, 3.7], [9.58, 1.02, 1.02], [9.36, 6.59, 9.79], [7.18, 8.03, 2.07], [2.84, 2.66, 9.11], [10.45, 10.12, 3.62], [4.16, 1.6, 3.43], [8.79, 2.76, 3.58], [3.79, 3.37, 6.08]], "Hf": [[2.39, 0.72, 0.83], [8.37, 6.84, 6.85], [0.67, 1.99, 5.59], [7.49, 9.06, 9.32], [9.95, 3.3, 8.47], [8.64, 10.38, 6.2], [3.83, 6.72, 5.36], [6.42, 6.01, 0.02], [3.6, 8.66, 9.58], [0.85, 0.23, 8.35], [0.85, 5.12, 5.16], [6.99, 5.17, 4.22], [3.9, 5.77, 8.32], [5.05, 0.99, 8.16], [1.63, 5.47, 0.12], [1.17, 7.67, 7.3]], "O": [[9.44, 1.2, 4.56], [10.34, 3.89, 6.56], [0.64, 1.63, 1.65], [4.6, 6.89, 9.97], [10.38, 6.0, 3.49], [1.4, 0.39, 4.37], [9.59, 10.05, 2.03], [5.88, 2.12, 9.87], [7.31, 5.15, 6.46], [9.84, 1.39, 7.14], [3.32, 0.67, 9.34], [8.39, 4.48, 2.92], [3.32, 2.58, 0.36], [6.31, 6.52, 2.3], [0.64, 4.36, 1.55], [7.36, 8.65, 7.03], [7.39, 0.47, 8.19], [7.6, 6.82, 8.84], [2.89, 6.11, 1.61], [7.92, 6.84, 4.76], [9.44, 9.13, 4.71], [2.23, 6.97, 9.18], [9.96, 6.84, 8.14], [0.21, 6.81, 0.76], [2.34, 6.06, 4.15], [4.97, 5.34, 4.03], [2.18, 5.98, 6.7], [4.71, 2.43, 4.86], [5.39, 9.38, 8.77], [3.76, 2.54, 7.64], [7.95, 3.36, 8.64], [7.38, 3.13, 4.64], [10.25, 6.86, 5.77], [2.77, 2.26, 2.72], [10.12, 9.33, 7.38], [2.19, 3.44, 5.41], [8.38, 5.67, 0.56], [5.41, 1.66, 2.12], [6.11, 2.51, 7.05], [9.32, 1.78, 9.91], [0.95, 8.51, 2.73], [6.93, 0.4, 5.32], [4.4, 7.49, 7.34], [4.45, 10.32, 6.59], [6.66, 8.09, 0.41], [1.94, 0.8, 6.67], [9.21, 8.47, 10.18], [3.97, 7.68, 3.17], [3.33, 9.43, 0.93], [8.26, 1.79, 2.16], [1.17, 2.24, 8.92], [6.43, 9.52, 2.72], [5.67, 4.85, 8.89], [2.44, 8.42, 5.61], [0.14, 3.29, 3.91], [3.96, 10.41, 3.99], [5.24, 4.57, 1.2], [2.72, 4.43, 9.23], [4.47, 4.94, 6.48], [7.46, 0.22, 0.29], [0.84, 10.29, 10.38], [5.38, 8.17, 5.17], [10.39, 4.89, 9.51], [2.17, 9.16, 8.22], [8.84, 7.64, 2.41]]}}, "density": {"method": "The volume that VASP's r²SCAN+rVV10 gave after the learned potential's quench.", "known_error": "It was 4% from the measured density (root mean square) in 45 oxide glasses and dense films.", "g_per_cm3": 6.52}, "thermal_conductivity": {"method": "Calculated by the harmonic theory of Allen and Feldman, in r²SCAN+rVV10 without spin, by our plane-wave PAW DFT code. That relaxed the cell's atoms again at its volume, to 0.003 eV/Å, and found its force constants by perturbation theory, at 500 eV and Γ. They were interpolated to 4×4×4 wavevectors, with the long-ranged forces of the Born charges. A mode's diffusivity sums its couplings to the others by the heat flux, and we gave that sum's delta function a Gaussian's standard deviation of 1.3 meV, which is four spacings of the lower half of the modes. The modes have Bose–Einstein statistics, and the structure is frozen at every temperature. Anharmonicity, the long free paths of sound waves, any electrons' heat and a film's interfaces are left out.", "known_error": "It usually reads low, and it failed its check on films. For about 55 bulk oxide glasses at room temperature, it gave a median 0.8 of the measured value, and 0.65 to 1.1 for eight in ten. About a quarter of those were measured as diffusivities, which we multiplied by our own heat capacities. For 19 oxide and nitride films the median was 0.8 too, but that range was 0.5 to 1.6, and it predicted the changes between one laboratory's films no better than assuming none. In–Zn and In–Ga–Zn oxides read 0.45 to 0.75, and no oxide of Hf or Zr could be checked. Other temperatures are nearly unchecked, and the cold values can be much lower still, as Si₃N₄'s was at 100 K.", "at_300_k_w_per_m_k": 1.01, "along_x_y_and_z_at_300_k_w_per_m_k": [1.02, 1.04, 0.974], "by_temperature_w_per_m_k": {"100 K": 0.398, "150 K": 0.613, "200 K": 0.785, "250 K": 0.914, "300 K": 1.01, "400 K": 1.13, "500 K": 1.2, "600 K": 1.25}}, "dielectric_response": {"method": "Perturbation theory in r²SCAN+rVV10 by our DFT code, on a shifted 2×2×2 mesh, with the ions' part from the harmonic modes at Γ. One soft mode can dominate that part in a cell.", "known_error": "These weren't themselves checked against measurements. In 356 oxide cells both constants were a median 2% above those of a method in VASP, whose static constant erred by about 25% against measured oxides. That one was 1.6 to 1.8 times too high for five of nine films with much La or Zr, and only 0.4 to 0.6 of the four highest measured constants, those of Nb₂O₅, SrTa₂O₆, LaLuO₃ and a bismuth borate.", "electronic_dielectric_constant": 3.61, "static_dielectric_constant": 14.7, "mean_born_charges_e": {"Al": 2.96, "Hf": 4.64, "O": -2.15}}, "run_times": ["r²SCAN+rVV10 relaxation, perturbation theory with a field and Allen–Feldman sums in our DFT code (103 atoms): 540 s on 16 vCPUs (AMD EPYC)."]}